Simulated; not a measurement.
{"formula": "AgSbS2", "space_group": "P2_1/m", "property": "relaxed structure and formation energy", "method": {"name": "r²SCAN+rVV10", "program": "dft", "known_error": "On layered crystals in our tests, it missed measured formation enthalpies by 0.08 eV per atom and volumes by 1.9% on average. Its competing phases and elements may have used any of our builds. Put on one zero, their energies agreed within 0.13 meV per atom in nine of ten, but about one magnetic run in fifty ended in another state."}, "notes": ["A learned potential took the relaxation's first steps, and DFT finished it. No distortion of lower symmetry was looked for, except any that an order of spins or orbitals brings, so the crystal may be unstable against one.", "The values with spin–orbit coupling rest on a further run, with no atom moved. All the others leave it out.", "The hull is built from a list of measured and predicted phases of these elements, in the same method. Most of those were relaxed by a learned potential and then loosely by DFT, which in a few left the potential's cell as it was.", "In our tests the cohesive energies of 22 transition metals missed by 0.4 eV per atom on average, and a compound carries its elements' errors in proportion.", "A label such as S1 counts that element's sites, in the structure's order.", "The formation energy is relative to fcc Ag, rhombohedral Sb and orthorhombic S₈.", "r²SCAN+rVV10 puts Cu's and Ag's filled d levels too high, so such a compound's gap is typically 0.6 to 1.1 eV too narrow, and can close."], "caution": "Some of these results are doubtful; see the notes after them.", "structure": {"cell": {"a": 7.788, "b": 3.852, "c": 6.059, "beta": 82.1}, "sites": [["Ag", "2e", -0.0506, 0.25, 0.1906], ["Sb", "2e", 0.5925, 0.25, 0.7108], ["S", "2e", 0.1879, 0.25, 0.4067], ["S", "2e", 0.6611, 0.25, 0.0929]], "relaxed_in": "r²SCAN+rVV10", "before_relaxation": {"source": "a calculated one from the Alexandria database", "space_group": "P2_1/m", "cell": {"a": 7.689, "b": 3.951, "c": 7.859, "beta": 104.4}, "sites": [["Ag", "2e", 0.0102, 0.25, 0.1484], ["Sb", "2e", 0.5043, 0.25, 0.7667], ["S", "2e", 0.3103, 0.25, 0.329], ["S", "2e", 0.6903, 0.25, 0.0779]]}}, "values": {"formation_energy_eV_per_atom": -0.215, "energy_above_hull_meV_per_atom": 45, "cohesive_energy_eV_per_atom": 3.24, "band_gap_eV": 1.01, "gap_is_direct": false, "least_direct_gap_eV": 1.24, "density_g_per_cm3": 5.42, "volume_Å3_per_atom": 22.51, "magnetic_order": "none", "formation_energy_with_spin_orbit_eV_per_atom": -0.208, "band_gap_with_spin_orbit_eV": 1.0, "least_direct_gap_with_spin_orbit_eV": 1.22, "dimensions_of_bonding": 2, "is_polar": false, "nearest_neighbours_Å": {"Ag–S": 2.4, "Sb–S": 2.45}, "neighbours": {"Ag": "4 S (1 at 2.40, 1 at 2.42 and 2 at 3.18 Å, the nearest two 162° apart) and 2 Ag at 3.03 Å [AgS₄, all to one side, with angles of 75, 78, 88 and 162°; 2 more S at 3.80 Å]", "Sb": "5 S (1 at 2.45, 2 at 2.61 and 2 at 2.89 Å)", "S1": "3 Ag (1 at 2.42 and 2 at 3.18 Å) and 2 Sb at 2.61 Å", "S2": "1 Ag at 2.40 Å and 3 Sb (1 at 2.45 and 2 at 2.89 Å)"}, "shortest_distances_of_other_pairs_Å": {"Sb–Sb": 3.65, "Ag–Sb": 3.91}, "lowest_mixture_of_other_formulas": [{"formula": "Ag3SbS3", "space_group": "P2_1/c", "share_of_atoms": 0.583, "formation_energy_eV_per_atom": -0.21, "structure_is_from": "the Materials Project"}, {"formula": "Sb2S3", "space_group": "Pnma", "share_of_atoms": 0.417, "formation_energy_eV_per_atom": -0.319, "structure_is_from": "the Materials Project"}], "energy_above_that_mixture_meV_per_atom": 41}, "measured": ["Measured on AgSbS2 (miargyrite, monoclinic, Cc): band gap 1.72 eV (powder, diffuse reflectance spectroscopy).", "Measured on AgSbS2 (phase not stated): band gap 1.72 eV.", "Measured on AgSbS2 (phase not stated): band gap 1.73 eV.", "Measured on AgSbS2 (miargyrite, C2/c): density 5.29 g/cm³ (calculated from X-ray cell).", "Measured on AgSbS2 (miargyrite, C2/c): density 5.25 g/cm³.", "Measured on AgSbS2 (miargyrite, C2/c): density 5.25 g/cm³ (specific gravity of mineral).", "Measured on AgSbS2 (phase not stated): formation enthalpy -103 kJ/mol (298 K, EMF).", "Measured on AgSbS2 (C2/c): volume 23.17 Å³/atom (diffraction)."], "notes_on_the_results": {"notes": ["The crystal's relaxation moved far from the starting structure.", "Through its 4 S, Ag shares edges with 2 Ag and 1 Sb, and corners with 2 Ag (Ag–S–Ag 75°) and 7 Sb. Through its 5 S, Sb shares edges with 1 Ag and 4 Sb, and corners with 7 Ag.", "The strongest bonds, judged by their lengths, form layers, and the shortest contact between those is Ag–S at 3.18 Å. The longer bonds between the layers would make it count as three-dimensional if all were about 0.1 Å shorter, so calling it layered says little about how firmly the layers hold.", "The crystal lies 45 meV per atom above another structure of this formula, a measured one (COD 9002733) in space group C2/c. That structure has a formation energy of −0.260 eV per atom and 23.2 Å³ per atom, and is listed with 16 atoms in its primitive cell. On its own mesh of k-points, that structure's gap is 1.6 eV in r²SCAN+rVV10.", "No moments survive from a start with parallel spins.", "The band gap is indirect, from a point near k = (0.15, 0, 0.45) to a point near k = (0, 0.44, 0.5). The least direct gap lies at a point near k = (0.25, 0, 0.5). Here k is in the reciprocal axes of the conventional cell."]}, "run_times": {"relaxation_and_ground_state": ["The learned potential PET-MAD, first guess at the structure, which DFT may not use (8 atoms): 10 s on 4 vCPUs (AMD EPYC).", "r²SCAN+rVV10 single point, 2 runs (8 atoms, 36 k-points): 4 s and 6 s (spin-polarised) on 4 vCPUs (AMD EPYC).", "r²SCAN+rVV10 relaxation, 2 runs (8 atoms): 17 s (60 k-points, 9 steps) and 25 s (36 k-points, 22 steps) on 4 vCPUs (AMD EPYC).", "r²SCAN+rVV10 relaxation (8 atoms, 210 k-points, 5 steps): 22 s on 16 vCPUs (AMD EPYC).", "r²SCAN+rVV10 single point with band energies (8 atoms, 60 k-points, bands at 118 k-points): 9 s on 16 vCPUs (Intel Xeon).", "r²SCAN+rVV10 single point with band energies, 4 runs (8 atoms, 60 k-points): from 5 s (bands at 15 k-points) to 11 s (bands at 54 k-points) on 4 vCPUs (AMD EPYC), summing to 32 s.", "r²SCAN+rVV10+SOC single point with band energies (8 atoms, 36 k-points, bands at 15 k-points): 5 s on 16 vCPUs (Intel Xeon).", "Together these used 16 vCPU-minutes."]}}